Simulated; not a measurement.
{"formula": "CdCl2", "space_group": "R-3m", "property": "the gap, split-off energies, and Rashba and valley splittings of an insulator", "method": {"name": "a study of the band edges with spin–orbit coupling, starting from the crystal as relaxed in r²SCAN+rVV10", "program": "dft", "settings": {"functional": "r2SCAN"}, "run_in": "r²SCAN with spin–orbit coupling", "as_run": ["The DFT code calculated the crystal again in r²SCAN with spin–orbit coupling, self-consistently and with no atom moved."], "in_general": "The DFT code finds the band edges self-consistently with spin–orbit coupling, on the ground state's structure. A Rashba or other linear coefficient is half the slope at which the spins' branches part, from where time reversal joins them. In r²SCAN, split-off energies lie typically 5% under the measurements in Carrier and Wei (arXiv:cond-mat/0403409). One giant Rashba splitting matches Sakano's photoemission (arXiv:1205.3005). The gaps are too narrow. The DFT code gives the levels and spins. Our own scripts take their differences and slopes, and take the crystal field out of a split-off energy by Hopfield's model."}, "notes": ["The DFT code calculated the crystal again in r²SCAN with spin–orbit coupling, self-consistently and with no atom moved.", "The crystal has an inversion, which with time reversal keeps every level twofold, so no band's spins are split."], "values": {"band_gap_with_spin–orbit_coupling_in_r²SCAN_in_eV": 4.15, "split-off_energy_of_the_valence_edge_in_r²SCAN_in_eV": null, "spin_splitting_at_the_valence_edge_in_r²SCAN_in_meV": 0, "linear_coefficient_of_the_valence_edge's_spin_splitting_in_r²SCAN_in_eV_Å": 0, "share_of_Rashba's_pattern_in_the_valence_edge's_spins_in_r²SCAN_in_%": 0, "share_of_the_valence_edge's_spins_on_one_axis_in_r²SCAN_in_%": null, "overall_share_of_the_valence_edge's_spins_on_one_axis_in_r²SCAN_in_%": null, "split-off_energy_of_the_conduction_edge_in_r²SCAN_in_eV": null, "spin_splitting_at_the_conduction_edge_in_r²SCAN_in_meV": 0, "linear_coefficient_of_the_conduction_edge's_spin_splitting_in_r²SCAN_in_eV_Å": 0, "share_of_Rashba's_pattern_in_the_conduction_edge's_spins_in_r²SCAN_in_%": 0, "share_of_the_conduction_edge's_spins_on_one_axis_in_r²SCAN_in_%": null, "overall_share_of_the_conduction_edge's_spins_on_one_axis_in_r²SCAN_in_%": null, "valley_splitting_of_the_valence_edge_in_r²SCAN_in_meV": 0}, "structure": {"cell": {"a": 3.833, "c": 17.451}, "sites": [["Cd", "3a", 0, 0, 0], ["Cl", "6c", 0, 0, 0.2511]], "relaxed_in": "r²SCAN+rVV10", "starting_structure": "a measured one from the Crystallography Open Database"}, "notes_on_the_results": {"notes": ["Band gap with the coupling: 4.15 eV, indirect, from the zone-boundary point k = (0, 0.5, 1) to Γ, against 4.16 eV without it. Here k is in the reciprocal axes of the conventional cell.", "Without the coupling, neither edge is a threefold level that lies clear of the other bands, so no split-off energy is given."]}, "run_times": {"this_calculation": ["r²SCAN single point, 2 runs (3 atoms): 2 s (196 k-points) and 2 s (500 k-points) on 4 vCPUs (AMD EPYC).", "r²SCAN single point with band energies, 2 runs (3 atoms, 196 k-points): 2 s (bands at 98 k-points) and 2 s (bands at 9 k-points) on 4 vCPUs (AMD EPYC).", "r²SCAN+SOC single point with band energies (3 atoms, 196 k-points, with a search for the band edges over many further k-points): 25 s on 4 vCPUs (AMD EPYC).", "Together these used 2.2 vCPU-minutes."]}}